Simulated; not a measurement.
{"formula": "TlCaAsCl6", "space_group": "P312", "property": "spin–orbit splittings at the band edges", "method": {"name": "r²SCAN with spin–orbit coupling", "program": "dft", "known_error": "In our tests on 11 semiconductors with no atom heavier than tellurium, r²SCAN's split-off energies were typically 5% under the measured ones (in Carrier and Wei, arXiv:cond-mat/0403409), while its gaps are usually too narrow, and its spin splittings have had only one test against measurement (Sakano et al., arXiv:1205.3005)."}, "notes": ["The bands, and so the gap, were made self-consistent with spin–orbit coupling, with no atom moved.", "Coordinates of k are in the reciprocal axes of the conventional cell.", "The remaining notes are on the crystal's structure and ground state.", "Without spin–orbit coupling, the gap in r²SCAN+rVV10 of a halide of Tl or Pb is typically about 10% too narrow.", "With spin–orbit coupling a gap in r²SCAN+rVV10 is usually too narrow, so it needn't be nearer the real one than the gap without."], "values": {"r²SCAN_gap_without_the_coupling_eV": 3.15, "r²SCAN_gap_with_the_coupling_eV": 2.93, "valence_top_at": "Γ", "conduction_bottom_at": "near k = (0, 0, 0.48)", "valence_spin_splitting_meV": 0, "valence_spin_splitting_coefficient_α_eV_Å": 0.08, "conduction_spin_splitting_meV": 10, "conduction_spin_splitting_coefficient_α_eV_Å": 0.24}, "structure": {"cell": {"a": 6.826, "c": 6.654}, "sites": [["Tl", "1a", 0, 0, 0], ["Ca", "1d", "1/3", "2/3", 0.5], ["As", "1f", "2/3", "1/3", 0.5], ["Cl", "6l", 0.3822, 0.0242, 0.7208]], "relaxed_in": "r²SCAN+rVV10", "starting_structure": "a calculated one from the Alexandria database"}, "ground_state": {"method": "r²SCAN+rVV10", "program": "dft", "energy_above_hull_meV_per_atom": 73, "magnetic_order": "none"}, "notes_on_the_results": {"notes": ["Without the coupling, neither edge is a threefold level that lies clear of the other bands, so no split-off energy is given.", "Spins at the valence edge: the band's two branches lie within 1 meV of each other. Near Γ they part by 2αk, with a linear coefficient α of 0.08 eV Å along [0 0 1] and under 0.05 across it. The spins point towards the point or away from it, in a radial pattern, one way where k lies along [0 0 1] and the other way where it lies across that. Their component along any one axis makes up at most 58% of their squared length, with each direction of k weighted by its splitting squared. Rashba's pattern makes up 0% of the spins' squared length, with the same weights.", "Spins at the conduction edge: the band's two branches lie 9.6 meV apart. The edge lies 0.020 Å⁻¹ from A, where time reversal makes them meet, and 2.4 meV lower than the band there. Near A they part by 2αk, with a linear coefficient α of 0.24 eV Å along [0 0 1] and next to nothing across it. The spins keep mostly to one axis, along [0 0 1]. Their component along it makes up 100% of their squared length, with each direction of k weighted by its splitting squared. Rashba's pattern makes up 0% of the spins' squared length, with the same weights."]}, "run_times": {"this_property": ["r²SCAN single point, 2 runs (9 atoms): 8 s (4×4×4 k-mesh) and 22 s (150 k-points) on 4 vCPUs (Intel Xeon).", "r²SCAN single point with band energies, 4 runs (9 atoms, 4×4×4 k-mesh): from 26 s (bands at 39 k-points) to 37 s (bands at 49 k-points) on 4 vCPUs (Intel Xeon), summing to 2.0 min.", "r²SCAN+SOC single point with band energies (9 atoms, 4×4×4 k-mesh, with a search for the band edges over many further k-points): 33 s on 16 vCPUs (AMD EPYC).", "Together these used 19 vCPU-minutes."]}}